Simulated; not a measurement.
{"formula": "Ca2MgNi4As3", "space_group": "P-4m2", "property": "orbital make-up of the electronic states", "method": {"name": "r²SCAN, with Löwdin's projections of the states", "program": "our DFT code", "known_error": "In our tests on 61 crystals, our DFT code and VASP agreed within 0.05 eV on a centre and 1 point on a share nine times in ten, but another choice of orbitals often changes a share by 10 to 60% of itself, and typically moves a centre by 0.1 eV, or by 0.3 for an early metal's d and 0.7 for a metal's p."}, "notes": ["Our DFT code projects the states on free atoms' orbitals, made orthogonal by Löwdin's method, and our own script averages over energy, so counts and shares are approximate.", "A shell's centre is the mean energy of the middle 80% of its filled states, over all its element's atoms, and its marks are the means around their 10% and 90% points. Its count includes its share of the bonds, so a formally empty shell has one too.", "Energies are from the Fermi level, and states are counted down to −12 eV, or −17 for As 4s and As 4p. A shell may have gaps between its marks, so its centre is a mean and needn't be a level. Weight in a distant band can pull a mark far out, and the centre too.", "Densities of states are of both spins, and are converged to about 5%, except beside narrow peaks and in dips. Those at the Fermi level are averaged over about 0.1 eV, so beside a steep edge they take in its tail.", "The rest of the states lies in shells that aren't named, such as most elements' outer s, or in no orbital, as between the atoms. Most metals' empty p shells aren't projected on, so their neighbours' counts and shares take in part of that weight.", "The empty d shell of Ca is projected on for the shares, and not for the counts.", "The d shell of Ca is wide enough to take in part of the neighbours' states, so its weight at the Fermi level can be too high."], "values": {"filled_shells": {"Ni 3d": {"electrons_per_atom": 9.0, "centre_eV": -1.87, "lower_mark_eV": -3.5, "upper_mark_eV": -0.8}, "As 4s": {"electrons_per_atom": 1.7, "centre_eV": -11.89, "lower_mark_eV": -12.5, "upper_mark_eV": -8.2}, "As 4p": {"electrons_per_atom": 4.3, "centre_eV": -4.1, "lower_mark_eV": -5.8, "upper_mark_eV": -1.1}}, "states_at_the_fermi_level_per_eV_per_atom": 0.55, "mean_states_per_eV_per_atom_in_ranges_from_the_fermi_level": {"−1.5 to 0 eV": 0.83, "−0.3 to 0 eV": 0.6, "0 to 0.3 eV": 0.54, "0 to 1.5 eV": 0.35}, "shares_at_the_fermi_level_percent": {"Ni 3d": 52, "As 4p": 23, "Ca 3d": 11, "As 4s": 2, "the rest": 12}, "states_at_the_fermi_level_per_eV_per_atom_of_its_element": {"Ca 3d": 0.31, "Ni 3d": 0.73, "As 4s": 0.032, "As 4p": 0.42}}, "structure": {"cell": {"a": 4.024, "c": 10.045}, "sites": [["Ca", "2g", 0, 0.5, 0.2615], ["Mg", "1a", 0, 0, 0], ["Ni", "1c", 0.5, 0.5, 0.5], ["Ni", "1d", 0, 0, 0.5], ["Ni", "2g", 0, 0.5, 0.8572], ["As", "1b", 0.5, 0.5, 0], ["As", "2g", 0, 0.5, 0.6286]], "relaxed_in": "r²SCAN", "starting_structure": "a calculated one from the Alexandria database"}, "ground_state": {"method": "r²SCAN", "program": "our DFT code", "energy_above_hull_meV_per_atom": 94, "magnetic_order": "none"}, "notes_on_the_results": {"notes": ["Within 1.5 eV of the Fermi level the density of states, per eV and atom and averaged over about 0.1 eV, is highest (2.21) at the lower end of that range. Within 1.5 eV of the Fermi level it is lowest (0.18) at the upper end of that range."]}, "run_times": {"this_property": ["Our DFT code, r²SCAN single point with density of states, 2 runs (10 atoms, 324 k-points, 1,792-point k-mesh for the density of states): 23 to 29 s each on 16 vCPUs (AMD EPYC).", "Of these, the runs added for the analysis of the shells (methods run: r²SCAN) used 7.7 vCPU-minutes.", "Of these, the runs added for the analysis of the Fermi level (methods run: r²SCAN) used 6.1 vCPU-minutes.", "A calculation may also rest on runs that weren't added for it."]}}